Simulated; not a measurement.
{"series": "Knocking atoms off bare amorphous HfO₂, then modified (added HCl: 9 in the cell, or 7.5 per nm²), along the normal", "what_changes": "the kicked atoms", "about": "These values are gathered from the members' own records, and the series may have further members that aren't given here. A pair of members is compared in the methods that have both. The methods disagree on it if two put it in opposite orders, each by more than any stated margin, and it's otherwise too close to tell if one is within that margin. Signs are counted likewise. A percentage is null where the mean size is within the margin. Agreement between methods doesn't show that they're right.", "quantities": [{"quantity": "the least kick that takes it off, in eV", "methods_and_checks": ["Molecular dynamics in r²SCAN in VASP, on few k-points, with each threshold found to within 3%. Where surfaces are compared, each has one site, chosen for its few bonds to the host, and beside a foreign atom if any is. It needn't be the easiest site. A group's atoms all get the same velocity, and the threshold for a recoil of just one of them could be quite different. A sample was searched again in other functionals. Three thresholds in r²SCAN were checked against electron-beam damage. A threshold's largest part is the energy to free an atom, which was checked by 24 elements' cohesive energies, without zero-point or spin–orbit terms. In r²SCAN those are a mean of 0.36 eV (6%) off, and the differences between elements 0.51 eV (25%), of which 94% have the right sign. The three thresholds meet the marks that were set beforehand, and those differences miss theirs, of 20%. Neither check has a surface of this sort, so it's unchecked."], "members": [{"member": "HfCl₂ from atom 63, with 4 bonds to Cl", "note": "HfCl₄ leaves. Its own record lists doubts.", "r²SCAN": 3.93}, {"member": "HfCl₄ from atom 63, with 4 bonds to Cl and Hf", "note": "Its own record lists doubts.", "r²SCAN": 3.94, "PBEsol": 4.91, "RPBE": 2.36}, {"member": "H₂O from atom 106, with 0 bonds to the rest", "note": "Its own record lists doubts.", "r²SCAN": 0.645}]}, {"quantity": "the frozen removal energy, in eV", "methods_and_checks": ["In VASP, on few k-points. The energy to take the kicked atoms far away with every atom frozen, theirs and the slab's, as single points on the r²SCAN structure. The slab and the free atoms are each neutral, and each the lowest that a few starting spins led to. The other methods start from r²SCAN's electronic states, and only rVV10 has long-range dispersion. Nothing relaxes, so it's more than a desorption energy. It can't be measured."], "members": [{"member": "HfCl₂ from atom 63, with 4 bonds to Cl", "note": "Its own record lists doubts.", "r²SCAN": 11.26, "r²SCAN+rVV10": 11.64, "PBEsol": 11.12, "RPBE": 9.6, "HSE06": 11.41}, {"member": "HfCl₄ from atom 63, with 4 bonds to Cl and Hf", "note": "Its own record lists doubts.", "r²SCAN": 4.6, "r²SCAN+rVV10": 5.2, "PBEsol": 4.49, "RPBE": 2.97, "HSE06": 4.24}, {"member": "H₂O from atom 106, with 0 bonds to the rest", "note": "Its own record lists doubts.", "r²SCAN": 0.69, "r²SCAN+rVV10": 0.77, "PBEsol": 0.74, "RPBE": 0.42, "HSE06": 0.62}], "agreement": {"margin": 0.1, "all methods": {"on_each_member's_sign": {"agree": 3, "disagree": 0}, "on_each_pair's_order": {"agree": 3, "disagree": 0}}, "r²SCAN+rVV10 against r²SCAN": {"on_each_member's_sign": {"agree": 3, "disagree": 0}, "on_each_pair's_order": {"agree": 3, "disagree": 0}, "mean_difference": 0.353, "mean_absolute_difference_as_percent_of_the_mean_size": 6.4, "mean_absolute_difference_in_changes_between_members_as_percent_of_their_mean_size": 4.9}, "PBEsol against r²SCAN": {"on_each_member's_sign": {"agree": 3, "disagree": 0}, "on_each_pair's_order": {"agree": 3, "disagree": 0}, "mean_difference": -0.0667, "mean_absolute_difference_as_percent_of_the_mean_size": 1.8, "mean_absolute_difference_in_changes_between_members_as_percent_of_their_mean_size": 1.8}, "RPBE against r²SCAN": {"on_each_member's_sign": {"agree": 3, "disagree": 0}, "on_each_pair's_order": {"agree": 3, "disagree": 0}, "mean_difference": -1.19, "mean_absolute_difference_as_percent_of_the_mean_size": 21.5, "mean_absolute_difference_in_changes_between_members_as_percent_of_their_mean_size": 13.2}, "HSE06 against r²SCAN": {"on_each_member's_sign": {"agree": 3, "disagree": 0}, "on_each_pair's_order": {"agree": 3, "disagree": 0}, "mean_difference": -0.0933, "mean_absolute_difference_as_percent_of_the_mean_size": 3.5, "mean_absolute_difference_in_changes_between_members_as_percent_of_their_mean_size": 4.8}}}]}